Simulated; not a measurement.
{"formula": "Ni5Zn4Ga", "space_group": "P4/mmm", "property": "relaxed structure and formation energy", "method": {"name": "r²SCAN", "program": "dft", "known_error": "On alloys and other crystals with few anions or none in our tests, it missed measured formation enthalpies by 0.05 eV per atom and volumes by 1.5% on average. Its competing phases and elements may have used any of our builds. Put on one zero, their energies agreed within 0.13 meV per atom in nine of ten, but about one magnetic run in fifty ended in another state."}, "notes": ["A learned potential took the relaxation's first steps, and DFT finished it. No distortion of lower symmetry was looked for, except any that an order of spins or orbitals brings, so the crystal may be unstable against one.", "The hull is built from a list of measured and predicted phases of these elements, in the same method. Most of those were relaxed by a learned potential and then loosely by DFT, which in a few left the potential's cell as it was.", "In our tests the cohesive energies of 22 transition metals missed by 0.4 eV per atom on average, and a compound carries its elements' errors in proportion.", "The states at the Fermi level are averaged over about 0.1 eV.", "A label such as Ni1 counts that element's sites, in the structure's order.", "The formation energy is relative to ferromagnetic fcc Ni, hcp Zn and α-Ga.", "Our list of phases has no other structure of this formula, so none was compared."], "values": {"formation_energy_eV_per_atom": -0.279, "energy_above_hull_meV_per_atom": 12, "cohesive_energy_eV_per_atom": 3.48, "band_gap_eV": 0.0, "states_at_fermi_level_per_eV_per_atom": 0.38, "unenhanced_sommerfeld_coefficient_mJ_per_K2_per_mol_of_atoms": 0.89, "density_g_per_cm3": 8.91, "volume_Å3_per_atom": 11.65, "magnetic_order": "none", "dimensions_of_bonding": 3, "is_polar": false, "nearest_neighbours_Å": {"Ni–Ga": 2.47, "Ni–Zn": 2.48}, "neighbours": {"Ni1": "8 Zn at 2.48 Å and 4 Ni at 2.70 Å [cuboctahedron]", "Ni2": "8 Zn (4 at 2.48 and 4 at 2.49 Å) and 4 Ni at 2.70 Å [cuboctahedron]", "Ni3": "4 Ga at 2.47 Å, 4 Zn at 2.52 Å and 4 Ni at 2.70 Å [cuboctahedron]", "Zn1": "8 Ni (4 at 2.48 and 4 at 2.49 Å) and 4 Zn at 2.70 Å [cuboctahedron]", "Zn2": "8 Ni (4 at 2.48 and 4 at 2.52 Å) and 4 Zn at 2.70 Å [cuboctahedron]", "Ga": "8 Ni at 2.47 Å and 4 Ga at 2.70 Å [cuboctahedron]"}, "shortest_distances_of_other_pairs_Å": {"Zn–Ga": 3.21}, "lowest_mixture_of_other_formulas": [{"formula": "Ni6Zn5Ga", "space_group": "P2/m", "share_of_atoms": 0.951, "formation_energy_eV_per_atom": -0.286, "structure_is_from": "Alexandria"}, {"formula": "Ni3ZnGa3", "space_group": "Ia-3d", "share_of_atoms": 0.028, "formation_energy_eV_per_atom": -0.393, "structure_is_from": "the Materials Project"}, {"formula": "Ni13Ga9", "space_group": "C2/m", "share_of_atoms": 0.022, "formation_energy_eV_per_atom": -0.376, "structure_is_from": "the Materials Project"}], "energy_above_that_mixture_meV_per_atom": 12}, "structure": {"cell": {"a": 2.704, "c": 15.923}, "sites": [["Ni", "1a", 0, 0, 0], ["Ni", "2g", 0, 0, 0.1992], ["Ni", "2g", 0, 0, 0.4015], ["Zn", "2h", 0.5, 0.5, 0.0995], ["Zn", "2h", 0.5, 0.5, 0.2986], ["Ga", "1d", 0.5, 0.5, 0.5]], "relaxed_in": "r²SCAN", "before_relaxation": {"source": "a calculated one from the Alexandria database", "space_group": "P4/mmm", "cell": {"a": 2.722, "c": 16.425}, "sites": [["Ni", "1a", 0, 0, 0], ["Ni", "2g", 0, 0, 0.1997], ["Ni", "2g", 0, 0, 0.4022], ["Zn", "2h", 0.5, 0.5, 0.0996], ["Zn", "2h", 0.5, 0.5, 0.299], ["Ga", "1d", 0.5, 0.5, 0.5]]}}, "notes_on_the_results": {"notes": ["The relaxed crystal is itself among the listed phases, one from Alexandria.", "No lower state came from starting with parallel or opposed spins. The first, coarse run had moments, which died in the relaxation."]}, "run_times": {"relaxation_and_ground_state": ["The learned potential PET-OMat, first guess at the structure, which DFT may not use (10 atoms): 9 s on 4 vCPUs (AMD EPYC).", "r²SCAN single point, 9 runs (10 atoms): from 9 s (324 k-points, light settings) to 25 s (324 k-points, spin-polarised, light settings) on 4 vCPUs (AMD EPYC), summing to 2.6 min.", "r²SCAN single point, 4 runs (20 atoms, spin-polarised, light settings): from 12 s to 16 s (both of those: 200 k-points) on 16 vCPUs (AMD EPYC), summing to 56 s.", "r²SCAN relaxation, 2 runs (10 atoms, 392 k-points, spin-polarised): 21 s (7 steps) and 23 s (6 steps) on 16 vCPUs (AMD EPYC).", "r²SCAN single point with band energies (10 atoms, 400 k-points, bands at 198 k-points): 13 s on 16 vCPUs (AMD EPYC).", "Together these used 41 vCPU-minutes."]}}